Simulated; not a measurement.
{"formula": "Y3NiAg2In3", "space_group": "P-62m", "property": "electric field gradients and quadrupole couplings", "method": {"name": "r²SCAN", "program": "our DFT code", "known_error": "In our tests on 74 crystals, 83 quadrupole couplings of various elements lay typically 10% from the measured ones, and within 25% four times in five, though small ones can be far off."}, "notes": ["The gradients are for atoms at rest. Vzz is the tensor's principal value of largest size. A coupling is the size of eQVzz/h, for the isotope's tabulated quadrupole moment Q (Stone, IAEA, INDC(NDS)-0833, 2021).", "Spin–orbit coupling is left out, which can move the gradients at and beside In. In our tests it moved some heavy elements' by next to nothing, and Bi's in Bi₂Se₃ by over half.", "The gradient at Ni is less sure than the known error says. In our repeats of gradients over 0.3 × 10²¹ V/m² that passed our other checks, our DFT code's and VASP's sizes differed by over a quarter at 17 of 48 sites of Ni and 12 of 44 of Ir, against 4% of all others."], "caution": "Some of these results are doubtful; see the notes after them.", "values": {"sites": {"Y": {"Vzz_1e21_V_per_m2": -1.85, "asymmetry": 0.42}, "Ni": {"Vzz_1e21_V_per_m2": 2.83, "asymmetry": 0.0, "isotope": "61Ni", "quadrupole_coupling_size_MHz": 11.1, "highest_NQR_line_MHz": 5.54}, "Ag": {"Vzz_1e21_V_per_m2": 8.14, "asymmetry": 0.0}, "In": {"Vzz_1e21_V_per_m2": -4.54, "asymmetry": 0.64, "Vzz_axis": "at right angles to c", "isotope": "115In", "quadrupole_coupling_size_MHz": 84.7, "highest_NQR_line_MHz": 13.6}}}, "structure": {"cell": {"a": 7.658, "c": 3.91}, "sites": [["Y", "3f", 0.3991, 0, 0], ["Ni", "1a", 0, 0, 0], ["Ag", "2d", "1/3", "2/3", 0.5], ["In", "3g", 0.7549, 0, 0.5]], "relaxed_in": "r²SCAN", "starting_structure": "a calculated one from the Open Quantum Materials Database"}, "ground_state": {"method": "r²SCAN", "program": "our DFT code", "energy_above_hull_meV_per_atom": 0, "magnetic_order": "none"}, "notes_on_the_results": {"notes": ["At In, a coarser mesh of k-points changes the gradient by 14%.", "By Löwdin's projections, In's p orbital along the axis of Vzz holds 0.94 electrons, and the two across it 0.82 each on average. These counts move charge from anions to cations, so they compare only between sites with like neighbours, and to about 0.03 electron. In our tests an imbalance of under 0.2 electron followed the gradient poorly.", "At Y, Ni and Ag, a coarser mesh of k-points may change the gradient by up to a quarter, or by 0.04 × 10²¹ V/m² where it is small."]}, "run_times": {"this_property": ["Our DFT code, r²SCAN single point with electric field gradients (9 atoms, 2,541 k-points): 31 s on 16 vCPUs (AMD EPYC).", "Our DFT code, r²SCAN single point with electric field gradients (9 atoms, 1,296 k-points): 60 s on 4 vCPUs (AMD EPYC).", "Our DFT code, r²SCAN single point (9 atoms, 637 k-points): 51 s on 4 vCPUs (AMD EPYC).", "Together these used 16 vCPU-minutes."]}}